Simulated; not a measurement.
{"formula": "KIn(TeO3)2", "space_group": "Pnma", "property": "relaxed structure and ground state", "method": {"name": "r²SCANh", "program": "dft", "in_general": "The crystal is relaxed with density functional theory in a plane-wave PAW code, using r²SCANh, a hybrid of r²SCAN with a tenth of exact exchange, with spin. DFT starts from a learned potential's guess (PET-MAD or PET-OMat) where that lies near the starting structure, and from the starting structure too where the guess goes far. A few collinear magnetic orders are tried wherever a moment survives, and the relaxation keeps the starting symmetry unless such an order lowers it. All this is at 0 K, for perfectly ordered crystals, without zero-point energy, spin–orbit coupling, a Hubbard U or long-range dispersion forces. Here r²SCAN relaxes each crystal first and searches its magnetic orders. r²SCANh then relaxes it again on a coarser k-mesh, and its energy is corrected to the usual mesh by the change that r²SCAN shows between the two. That leaves an error of about 2 meV per atom in an insulator, and up to 20 in a metal. Where both functionals give a crystal no moments and a gap of over 0.15 eV, and r²SCAN shows that the coarser mesh displaces its structure, that is corrected in the same way."}, "structure": {"cell": {"a": 13.368, "b": 5.836, "c": 8.298}, "sites": [["K", "4c", 0.1285, 0.25, 0.0018], ["In", "4c", 0.4063, 0.25, 0.7891], ["Te", "4c", 0.1979, 0.25, 0.5126], ["Te", "4c", 0.4258, 0.25, 0.2136], ["O", "4c", 0.3358, 0.25, 0.554], ["O", "4c", 0.4872, 0.25, 0.012], ["O", "8d", 0.0047, 0.5083, 0.8055], ["O", "8d", 0.2019, 0.0053, 0.3687]], "relaxed_in": "r²SCANh", "starting_structure": "a measured one from the Crystallography Open Database", "before_relaxation": {"space_group": "Pnma", "cell": {"a": 13.304, "b": 5.834, "c": 8.251}, "sites": [["K", "4c", 0.1306, 0.25, 0.005], ["In", "4c", 0.4074, 0.25, 0.7878], ["Te", "4c", 0.1974, 0.25, 0.5109], ["Te", "4c", 0.4248, 0.25, 0.214], ["O", "4c", 0.3361, 0.25, 0.5518], ["O", "4c", 0.4877, 0.25, 0.0118], ["O", "8d", 0.006, 0.5072, 0.8063], ["O", "8d", 0.2014, 0.0056, 0.3662]]}}, "values": {"volume_Å3_per_atom": 16.18, "density_g_per_cm3": 5.18, "formation_energy_eV_per_atom": -1.479, "band_gap_eV": 4.07, "least_direct_gap_eV": 4.07, "magnetic_order": "none"}, "measured": ["Measured at 298 K: a = 13.304 Å, b = 5.834 Å and c = 8.251 Å (Bae et al., Inorganic Chemistry, 2014; COD 4341255). The relaxed volume is 1.1% larger. In the measured cell, the relaxed fractional coordinates put every atom within 0.04 Å of its measured place."], "notes_on_the_results": {"notes": ["Relaxed KIn(TeO₃)₂: space group Pnma, 40 atoms in the primitive cell, 16.18 Å³ per atom, 5.18 g/cm³", "Neighbours: K has 10 O (8 at 2.77 to 2.99 and 2 at 3.50 Å) [1 more O at 3.94 Å]. In has 6 O at 2.14 to 2.18 Å [InO₆ octahedron, angles 86 to 94°]. Te1 and Te2 have 3 O at 1.85 to 1.87 Å [TeO₃ trigonal pyramid]. O1 and O3 have 1 Te at 1.85 to 1.87 Å, 1 In at 2.15 to 2.17 Å (Te–O–In 126 to 134°) and 2 K at 2.77 to 2.99 Å. O2 has 1 Te at 1.86 Å and 1 In at 2.14 Å (Te–O–In 124°). O4 has 1 Te at 1.86 Å, 1 In at 2.18 Å (Te–O–In 134°) and 2 K at 2.93 and 3.50 Å. The shortest K–Te distance is 3.59 Å and K–In 3.80 Å.", "Formation energy: −1.479 eV per atom, from bcc K (space group Im-3m), tetragonal In (space group I4/mmm), trigonal Te (space group P3_121) and O₂ molecules.", "Magnetism: no moments.", "r²SCAN had relaxed the crystal to 16.28 Å³ per atom.", "Band gap (r²SCANh): 4.07 eV, direct, at Γ. On this structure r²SCAN's gap is 3.39 eV, and direct."]}, "run_times": {"this_calculation": ["The learned potential PET-MAD, first guess at the structure, which DFT may not use (40 atoms): 16 s on 4 vCPUs (AMD EPYC).", "r²SCAN single point, 3 runs (40 atoms): from 10 s to 11 s (both of those: 60 k-points) on 16 vCPUs (AMD EPYC), summing to 32 s.", "r²SCAN single point (40 atoms, 6 k-points): 10 s on 4 vCPUs (AMD EPYC).", "r²SCAN relaxation (40 atoms, 18 k-points, 7 steps): 14 s on 16 vCPUs (AMD EPYC).", "r²SCANh relaxation (40 atoms, 6 k-points, 6 steps): 51 s on 16 vCPUs (AMD EPYC).", "r²SCAN single point with band energies, 2 runs (40 atoms, 18 k-points): 8 s (bands at 7 k-points) and 21 s (bands at 80 k-points) on 16 vCPUs (AMD EPYC).", "r²SCANh single point (40 atoms, 18 k-points): 21 s on 32 vCPUs (AMD EPYC).", "Together these used 47 vCPU-minutes."]}}